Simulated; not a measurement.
{"formula": "CaCl2·2H2O", "space_group": "Pbcn", "property": "lattice thermal conductivity", "of": {"temperature_K": 600}, "method": {"name": "the phonons' Boltzmann equation with three-phonon, four-phonon and isotope scattering, and wave-like tunnelling between branches, on forces from r²SCAN+rVV10", "program": "The DFT code, phono3py 4.13 and FourPhonon 1.3, with our own scripts for the force constants", "known_error": "In our tests near 300 K, some in PBEsol, crystals that were too anharmonic for this method or had imaginary modes came out at 0.3 to 4 times the measured value."}, "notes": ["Wavevectors q are in the reciprocal axes of the conventional cell.", "The remaining notes are on the crystal's structure and ground state.", "A real form can lie above another if it is made at high pressure or temperature. DFT can also misrank two forms, as r²SCAN puts rutile above anatase, and hcp Co above bcc.", "The gap in r²SCAN+rVV10 is typically 20 to 30% too narrow, by our tests."], "caution": "Some of these results are doubtful; see the notes after them.", "values": {"conductivity_W_per_m_K": null}, "structure": {"cell": {"a": 5.85, "b": 7.326, "c": 11.83}, "sites": [["Ca", "4c", 0, 0.2389, 0.25], ["O", "8d", 0.2258, 0.2809, 0.611], ["H", "8d", 0.0795, 0.2172, 0.6123], ["H", "8d", 0.2695, 0.1508, 0.0405], ["Cl", "8d", 0.218, 0.0337, 0.8693]], "relaxed_in": "r²SCAN+rVV10", "starting_structure": "a measured one from the Crystallography Open Database"}, "ground_state": {"method": "r²SCAN+rVV10", "program": "dft", "energy_above_hull_meV_per_atom": 18, "magnetic_order": "none"}, "notes_on_the_results": {"notes": ["The conductivity isn't settled, since in displacements as large as thermal motion's at 600 K the cubic forces are 30.8% of the harmonic ones, and we trust force constants of the lattice at rest only up to 30%. The fitted force constants give no imaginary phonon.", "Its phonons' widths are on average 70.0% of their frequencies, counting none as over 100%, where we trust this perturbation theory only up to 8%. Without four-phonon scattering, whose calculated rates are unsure once they are so high, the mean width would be 9.9%. Much of the heat would pass by tunnelling between modes, which this method overestimates in a crystal of weakly bound layers, chains or molecules. The solution itself came to 2.44 W/(m K), as a mean over directions. That and the figures below may be far off, and count as no values. In our tests, crystals that were too anharmonic mostly came out at 0.4 to 0.9 times their measured conductivities, but CuI at 4 times. The force constants were fitted to the forces in 40 randomly displaced supercells, with Born charges found by perturbation theory with r²SCAN.", "By direction, the solution came to 2.84 W/(m K) along a, 1.92 along b and 2.57 along c. The lowest isn't settled, since much of it is tunnelling between modes, which this method overestimates across weakly bound layers or chains.", "The heat capacity is 2.26 MJ/(m³ K). In displacements as large as classical thermal motion's, the cubic forces are 31% of the harmonic ones. The strongest bonds set that figure, which says little of a loosely held atom. Over all the modes, most of which carry little heat, the phonons' widths are on average 70.0% of their frequencies, and would be 9.9% without four-phonon scattering. Four-phonon collisions make 75% of the scattering of those that carry the heat.", "Half of the heat is carried by phonons below 41 cm⁻¹, and nine tenths below 178, in a spectrum that reaches 3647 and whose widest gap runs from 1636 to 3523. Half is carried by free paths of over 0.48 nm, in modes that hold 0.82% of the heat capacity. Half is carried by phonons that are faster than 1.9 km/s, and half by those that live longer than 0.26 ps. These medians follow whichever modes still carry the heat, so more scattering can raise them.", "By frequency, in steps of 25 cm⁻¹ from zero, the shares of the heat are 20, 39, 8, 4, 5, 5, 8, 3, 2 and 4%, with 2% above 250. By branch, counted from the lowest at each wavevector, the first 6 carry 24, 17, 16, 5, 3 and 1%, and the other 102 together 35%.", "These are the 8 modes with the largest shares of the heat on this mesh of 147 wavevectors, each with its number of equivalent wavevectors, its frequency, speed and lifetime, and their joint share: branch 3 at q = (1/7, 1/7, 1/3), ×8, 40 cm⁻¹, 2.1 km/s, 0.78 ps, 4.7%; branch 1 at q = (0, 1/7, 0), ×2, 14 cm⁻¹, 2.1 km/s, 3.1 ps, 4.3%; branch 1 at q = (1/7, 0, 0), ×2, 12 cm⁻¹, 1.7 km/s, 2.8 ps, 3.6%; branch 2 at q = (1/7, 0, 1/3), ×4, 30 cm⁻¹, 2.3 km/s, 0.77 ps, 3.2%; branch 2 at q = (0, 1/7, 0), ×2, 19 cm⁻¹, 2.8 km/s, 1.3 ps, 3.2%; branch 3 at q = (1/7, 0, 0), ×2, 33 cm⁻¹, 3.7 km/s, 0.51 ps, 3.0%; branch 3 at q = (1/7, 0, 1/3), ×4, 37 cm⁻¹, 2.4 km/s, 0.57 ps, 2.6%; branch 1 at q = (1/7, 2/7, 0), ×4, 29 cm⁻¹, 2.3 km/s, 0.81 ps, 2.3%. The modes nearest Γ also stand for the longer waves that the mesh misses, so their shares, and those of the lowest frequencies, depend on the mesh. The four-phonon rates are sampled at random, so the lifetime and share of a mode that is scattered mostly that way can be far off.", "It would be 11% higher without four-phonon scattering, the same with one isotope of each element, and the same by relaxation times. Tunnelling between modes gives 98% of it, or 2.4 W/(m K), which is left out of the shares of the heat above. In grains of 100 nm, whose walls scatter every phonon, it is 2.44 W/(m K), or 100% as much. That includes 2.4 W/(m K) of tunnelling, which was calculated again with the walls' scattering added to the modes' widths. Of the heat in those grains, tunnelling aside, half is carried below 42 cm⁻¹ and nine tenths below 180, and the lowest three branches carry 56%. Tunnelling isn't calculated again for the mean values without four-phonon scattering and with one isotope of each element, but is held at 2.4 W/(m K).", "By the fitted force constants, the lowest optical mode at Γ is 25 cm⁻¹, moving the atoms mostly along a, with 46% of its kinetic energy on Cl, 29% on Ca and 23% on O; and the lowest mode of the waves that double the cell, at q = (0, 0, 1/2), is 18 cm⁻¹, moving the atoms mostly along a, with 47% of its kinetic energy on Cl, 28% on Ca and 22% on O. Under 40 cm⁻¹ the fit can be off by tens of cm⁻¹, and can hide a weak instability. A mode can be low because its atoms are heavy, so these shares needn't show which atom is held most loosely.", "At 600 K its phonons are strongly damped. Heat then also shifts their frequencies, which is left out, and can change the value by a third or more. The widths and the four-phonon share may be too high, and the conductivity too low, since the crystal has stiff bonds, with phonons up to 3647 cm⁻¹, and where such bonds swing, as in a molecular ion, this method can overstate four-phonon scattering. Hydrogen's zero-point motion is large, and its effect on the force constants is left out. In our test, r²SCAN gave LiH 1.5 times its measured conductivity, and NaH 3 times a pressed pellet's.", "In its harmonic spectrum, by frozen waves, a mode at Γ or on the zone's boundary is too soft, beside the calculation's noise, to be sure of its frequency or that it's real.", "The remaining notes are on the crystal's structure and ground state.", "The crystal lies 18 meV per atom above another structure of this formula, one built by analogy with a form of SrO₂H₄Cl₂, in space group C2/c."]}, "run_times": {"this_property": ["Drawing of randomly displaced supercells: 3 s on 4 vCPUs (AMD EPYC).", "r²SCAN+rVV10 single point, 44 runs: from 7 s (108 atoms, 2 k-points) to 55 s (180 atoms, 6 k-points) on 16 vCPUs (AMD EPYC), summing to 11 min.", "r²SCAN DFPT permittivity and Born charges with their ground state (36 atoms, 16 k-points, further k-points of its own for the field's response): 14 s on 16 vCPUs (AMD EPYC).", "phono3py and FourPhonon, phonon Boltzmann transport with three-phonon scattering and randomly sampled four-phonon processes, after a fit of force constants to given forces (36 atoms, 147 three-phonon q-points): 6.7 min on 16 vCPUs (Intel Xeon).", "Together these used 4.7 vCPU-hours."]}}